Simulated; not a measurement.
{"series": "GaN with n In on cation sites, in a cell of 48 formula units, as a film at -3% strain", "what_changes": "the number n", "about": "These values are gathered from the members' own records, and the series may have further members that aren't given here. A pair of members is compared in the methods that have both. The methods disagree on it if two put it in opposite orders, each by more than any stated margin, and it's otherwise too close to tell if one is within that margin. Signs are counted likewise. A percentage is null where the mean size is within the margin. Agreement between methods doesn't show that they're right.", "quantities": [{"quantity": "the wurtzite phase's gap, in eV", "methods_and_checks": ["DFT, from structures that the learned potential PET-MAD proposed. Each semilocal functional has its own relaxations, and any other method is a single point on those of r²SCAN+rVV10. A film is a bulk cell, strained from its own composition's stress-free wurtzite phase. The gap counts a defect's level. The nearest checks against measurements follow. The HSE06 gap, against AlScN, AlBN, AlYN and ZnMgO films: 12% off on 13 values (mark 10%); the changes are 39% off; 7 of 8 go the right way. This missed our marks."], "members": [{"member": "n = 0 (Ga48N48)", "r²SCAN+rVV10": 2.44, "r²SCAN": 2.45, "PBEsol": 1.95, "LDA": 2.18, "HSE06": 3.37, "G₀W₀@r²SCAN": 3.74}, {"member": "n = 4 (Ga44In4N48)", "r²SCAN+rVV10": 2.1, "r²SCAN": 2.11, "PBEsol": 1.64, "LDA": 1.85, "HSE06": 3.0}, {"member": "n = 8 (Ga40In8N48)", "r²SCAN+rVV10": 1.8, "r²SCAN": 1.81, "PBEsol": 1.37, "LDA": 1.56, "HSE06": 2.68}, {"member": "n = 16 (Ga32In16N48)", "r²SCAN+rVV10": 1.3, "r²SCAN": 1.31, "PBEsol": 0.9, "LDA": 1.06, "HSE06": 2.14}], "agreement": {"margin": 0.03, "all methods": {"on_each_member's_sign": {"agree": 4, "disagree": 0}, "on_each_pair's_order": {"agree": 6, "disagree": 0}}, "r²SCAN against r²SCAN+rVV10": {"on_each_member's_sign": {"agree": 4, "disagree": 0}, "on_each_pair's_order": {"agree": 6, "disagree": 0}, "mean_difference": 0.01, "mean_absolute_difference_as_percent_of_the_mean_size": 0.5, "mean_absolute_difference_in_changes_between_members_as_percent_of_their_mean_size": 0.0}, "PBEsol against r²SCAN+rVV10": {"on_each_member's_sign": {"agree": 4, "disagree": 0}, "on_each_pair's_order": {"agree": 6, "disagree": 0}, "mean_difference": -0.445, "mean_absolute_difference_as_percent_of_the_mean_size": 23.3, "mean_absolute_difference_in_changes_between_members_as_percent_of_their_mean_size": 8.1}, "LDA against r²SCAN+rVV10": {"on_each_member's_sign": {"agree": 4, "disagree": 0}, "on_each_pair's_order": {"agree": 6, "disagree": 0}, "mean_difference": -0.247, "mean_absolute_difference_as_percent_of_the_mean_size": 13.0, "mean_absolute_difference_in_changes_between_members_as_percent_of_their_mean_size": 1.9}, "HSE06 against r²SCAN+rVV10": {"on_each_member's_sign": {"agree": 4, "disagree": 0}, "on_each_pair's_order": {"agree": 6, "disagree": 0}, "mean_difference": 0.888, "mean_absolute_difference_as_percent_of_the_mean_size": 46.5, "mean_absolute_difference_in_changes_between_members_as_percent_of_their_mean_size": 7.8}}}, {"quantity": "the barrier to uniform reversal by the layered hexagonal structure, in meV per formula unit", "methods_and_checks": ["DFT, from structures that the learned potential PET-MAD proposed. Each semilocal functional has its own relaxations, and any other method is a single point on those of r²SCAN+rVV10. A film is a bulk cell, strained from its own composition's stress-free wurtzite phase. A barrier is its top over the starting state, so it leaves out the larger climb from any lower structure on the way. Barriers have no measured values. The nearest checks against measurements follow, for r²SCAN+rVV10. The steepest slope of a uniform reversal's energy against its polarisation, in stress-free cells, against alloy films' coercive fields: 4.0 times as large on 9 values (mark 50%). This missed our marks. In clamped AlScN it's 6 times. Films switch by nuclei and moving walls. That slope's relative changes, against those of coercive fields: the changes are 39% off; 12 of 14 go the right way. This met our marks."], "members": [{"member": "n = 0 (Ga48N48)", "note": "Its own record lists a doubt. The single point of the top of the route by the layered hexagonal structure gave no value in RPA.", "r²SCAN+rVV10": 720.8, "r²SCAN": 693.8, "PBEsol": 677.0, "LDA": 717.5, "HSE06": 696.8}, {"member": "n = 4 (Ga44In4N48)", "r²SCAN+rVV10": 687.8, "r²SCAN": 660.5, "PBEsol": 647.3, "LDA": 686.9, "HSE06": 665.6}, {"member": "n = 8 (Ga40In8N48)", "r²SCAN+rVV10": 666.6, "r²SCAN": 638.9, "PBEsol": 627.8, "LDA": 666.6, "HSE06": 644.0}, {"member": "n = 16 (Ga32In16N48)", "r²SCAN+rVV10": 630.3, "r²SCAN": 601.7, "PBEsol": 594.3, "LDA": 632.4, "HSE06": 607.5}], "agreement": {"margin": 2.0, "all methods": {"on_each_member's_sign": {"agree": 4, "disagree": 0}, "on_each_pair's_order": {"agree": 6, "disagree": 0}}, "r²SCAN against r²SCAN+rVV10": {"on_each_member's_sign": {"agree": 4, "disagree": 0}, "on_each_pair's_order": {"agree": 6, "disagree": 0}, "mean_difference": -27.6, "mean_absolute_difference_as_percent_of_the_mean_size": 4.1, "mean_absolute_difference_in_changes_between_members_as_percent_of_their_mean_size": 1.8}, "PBEsol against r²SCAN+rVV10": {"on_each_member's_sign": {"agree": 4, "disagree": 0}, "on_each_pair's_order": {"agree": 6, "disagree": 0}, "mean_difference": -39.8, "mean_absolute_difference_as_percent_of_the_mean_size": 5.9, "mean_absolute_difference_in_changes_between_members_as_percent_of_their_mean_size": 8.6}, "LDA against r²SCAN+rVV10": {"on_each_member's_sign": {"agree": 4, "disagree": 0}, "on_each_pair's_order": {"agree": 6, "disagree": 0}, "mean_difference": -0.525, "mean_absolute_difference_as_percent_of_the_mean_size": 0.2, "mean_absolute_difference_in_changes_between_members_as_percent_of_their_mean_size": 5.8}, "HSE06 against r²SCAN+rVV10": {"on_each_member's_sign": {"agree": 4, "disagree": 0}, "on_each_pair's_order": {"agree": 6, "disagree": 0}, "mean_difference": -22.9, "mean_absolute_difference_as_percent_of_the_mean_size": 3.4, "mean_absolute_difference_in_changes_between_members_as_percent_of_their_mean_size": 1.9}}}, {"quantity": "the barrier on the lowest free path found, in meV per formula unit", "methods_and_checks": ["DFT, from structures that the learned potential PET-MAD proposed. Each semilocal functional has its own relaxations, and any other method is a single point on those of r²SCAN+rVV10. A film is a bulk cell, strained from its own composition's stress-free wurtzite phase. A barrier is its top over the starting state, so it leaves out the larger climb from any lower structure on the way. On a free path the rows of atoms needn't reverse in step, so its barrier depends on the cell's size. The main method is r²SCAN+rVV10. The other methods have only the saddle that is highest in the main one. Barriers have no measured values. The nearest checks against measurements follow, for r²SCAN+rVV10. The steepest slope of a uniform reversal's energy against its polarisation, in stress-free cells, against alloy films' coercive fields: 4.0 times as large on 9 values (mark 50%). This missed our marks. In clamped AlScN it's 6 times. Films switch by nuclei and moving walls. That slope's relative changes, against those of coercive fields: the changes are 39% off; 12 of 14 go the right way. This met our marks."], "members": [{"member": "n = 0 (Ga48N48)", "r²SCAN+rVV10": 148.2, "r²SCAN": 140.0, "PBEsol": 139.1, "LDA": 149.0, "HSE06": 137.2}, {"member": "n = 4 (Ga44In4N48)", "r²SCAN+rVV10": 134.5, "r²SCAN": 126.3, "PBEsol": 126.0, "LDA": 135.5, "HSE06": 123.2}, {"member": "n = 8 (Ga40In8N48)", "r²SCAN+rVV10": 135.7, "r²SCAN": 127.5, "PBEsol": 126.4, "LDA": 136.0, "HSE06": 124.4}, {"member": "n = 16 (Ga32In16N48)", "r²SCAN+rVV10": 122.1, "r²SCAN": 111.7, "PBEsol": 112.9, "LDA": 122.8, "HSE06": 107.3}], "agreement": {"margin": 2.0, "all methods": {"on_each_member's_sign": {"agree": 4, "disagree": 0}, "on_each_pair's_order": {"agree": 5, "disagree": 0, "too_close_to_tell": 1}}, "r²SCAN against r²SCAN+rVV10": {"on_each_member's_sign": {"agree": 4, "disagree": 0}, "on_each_pair's_order": {"agree": 5, "disagree": 0, "too_close_to_tell": 1}, "mean_difference": -8.75, "mean_absolute_difference_as_percent_of_the_mean_size": 6.5, "mean_absolute_difference_in_changes_between_members_as_percent_of_their_mean_size": 8.3}, "PBEsol against r²SCAN+rVV10": {"on_each_member's_sign": {"agree": 4, "disagree": 0}, "on_each_pair's_order": {"agree": 5, "disagree": 0, "too_close_to_tell": 1}, "mean_difference": -9.02, "mean_absolute_difference_as_percent_of_the_mean_size": 6.7, "mean_absolute_difference_in_changes_between_members_as_percent_of_their_mean_size": 3.1}, "LDA against r²SCAN+rVV10": {"on_each_member's_sign": {"agree": 4, "disagree": 0}, "on_each_pair's_order": {"agree": 5, "disagree": 0, "too_close_to_tell": 1}, "mean_difference": 0.7, "mean_absolute_difference_as_percent_of_the_mean_size": 0.5, "mean_absolute_difference_in_changes_between_members_as_percent_of_their_mean_size": 2.8}, "HSE06 against r²SCAN+rVV10": {"on_each_member's_sign": {"agree": 4, "disagree": 0}, "on_each_pair's_order": {"agree": 5, "disagree": 0, "too_close_to_tell": 1}, "mean_difference": -12.1, "mean_absolute_difference_as_percent_of_the_mean_size": 9.0, "mean_absolute_difference_in_changes_between_members_as_percent_of_their_mean_size": 14.3}}}, {"quantity": "the polarisation that reverses by the layered hexagonal structure, in μC/cm²", "methods_and_checks": ["DFT, from structures that the learned potential PET-MAD proposed. Each semilocal functional has its own relaxations, and any other method is a single point on those of r²SCAN+rVV10. A film is a bulk cell, strained from its own composition's stress-free wurtzite phase. The nearest checks against measurements follow, for r²SCAN+rVV10. The polarisation, against the remanent one of AlScN, AlBN, AlYN, AlGdN, GaScN and ZnMgO films: 7% off on 15 values (mark 10%); the changes are 37% off; 6 of 6 go the right way. This met our marks."], "members": [{"member": "n = 0 (Ga48N48)", "r²SCAN+rVV10": 147.3, "r²SCAN": 146.3, "PBEsol": 146.5, "LDA": 150.0}, {"member": "n = 4 (Ga44In4N48)", "r²SCAN+rVV10": 144.6, "r²SCAN": 143.5, "PBEsol": 144.1, "LDA": 147.3}, {"member": "n = 8 (Ga40In8N48)", "r²SCAN+rVV10": 142.1, "r²SCAN": 141.0, "PBEsol": 141.6, "LDA": 144.8}, {"member": "n = 16 (Ga32In16N48)", "r²SCAN+rVV10": 137.3, "r²SCAN": 136.2, "PBEsol": 137.0, "LDA": 140.1}], "agreement": {"margin": 0.3, "all methods": {"on_each_member's_sign": {"agree": 4, "disagree": 0}, "on_each_pair's_order": {"agree": 6, "disagree": 0}}, "r²SCAN against r²SCAN+rVV10": {"on_each_member's_sign": {"agree": 4, "disagree": 0}, "on_each_pair's_order": {"agree": 6, "disagree": 0}, "mean_difference": -1.08, "mean_absolute_difference_as_percent_of_the_mean_size": 0.8, "mean_absolute_difference_in_changes_between_members_as_percent_of_their_mean_size": 0.9}, "PBEsol against r²SCAN+rVV10": {"on_each_member's_sign": {"agree": 4, "disagree": 0}, "on_each_pair's_order": {"agree": 6, "disagree": 0}, "mean_difference": -0.525, "mean_absolute_difference_as_percent_of_the_mean_size": 0.4, "mean_absolute_difference_in_changes_between_members_as_percent_of_their_mean_size": 4.6}, "LDA against r²SCAN+rVV10": {"on_each_member's_sign": {"agree": 4, "disagree": 0}, "on_each_pair's_order": {"agree": 6, "disagree": 0}, "mean_difference": 2.73, "mean_absolute_difference_as_percent_of_the_mean_size": 1.9, "mean_absolute_difference_in_changes_between_members_as_percent_of_their_mean_size": 0.9}}}]}